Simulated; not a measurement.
{"formula": "La6AsTe3S2", "space_group": "C2/m", "property": "surface energy and work function", "of": {"face": "(1 3 1)", "termination": "3 La, with AsTe3S2 at 0.15 Å beneath it as cut"}, "method": {"name": "r²SCAN+rVV10 on a slab", "program": "dft", "known_error": "In our r²SCAN tests, work functions were 0.2 eV too low on average and up to 0.7 (37 faces of 16 crystals), and five elements' mean surface energies within 21% of measurement; compounds' are untested."}, "notes": ["The surface stress is rough: in our test on one face of a metal, it went from 0.8 to 1.9 N/m with the mesh and the thickness.", "The slab is bare and stoichiometric. A learned potential (PET-OMat) chose its cut and starting positions, from which r²SCAN+rVV10 relaxed it. A reconstruction may have been missed, and no other thickness was tried.", "The values leave out spin–orbit coupling."], "structure": {"cell": {"a": 7.523, "b": 13.029, "c": 7.777, "beta": 108.81}, "sites": [["La", "4i", 0.266, 0, 0.7861], ["La", "8j", 0.2405, 0.1683, 0.2155], ["As", "2a", 0, 0, 0], ["Te", "2d", 0, 0.5, 0.5], ["Te", "4h", 0, 0.1651, 0.5], ["S", "4g", 0, 0.3329, 0]], "relaxed_in": "r²SCAN+rVV10", "starting_structure": "a calculated one from the Alexandria database", "slab": {"atoms": 48, "thickness_A": 12.4, "surface_cell": {"a": 9.91, "b": 12.44, "gamma": 70.3}}}, "values": {"surface_energy_J_per_m2": 0.71, "work_function_eV": 2.64, "tensile_surface_stress_averaged_over_directions_N_per_m": 1.1, "outer_atoms_move_out_from_slab_middle_A": {"La": -0.22}}, "ground_state": {"method": "r²SCAN+rVV10", "program": "dft", "energy_above_hull_meV_per_atom": 6, "magnetic_order": "none"}, "notes_on_the_results": {"notes": ["The cut breaks 5.2 La–Te (3.26 to 3.28 Å), 3.4 La–S (2.95 Å), 1.7 La–As (2.99 Å) and 1.7 La–La (3.99 to 4.01 Å) bonds per nm², for the two new faces together."]}, "run_times": {"this_property": ["The learned potential PET-OMat, first guess at the structure, which DFT may not use (12 atoms): 7 s on 4 vCPUs (AMD EPYC).", "The learned potential PET-OMat, screening and relaxations of candidate slabs, 3 runs (at most 112 atoms): from 25 s (1 face) to 4.5 min (17 faces) on 16 vCPUs (AMD EPYC), summing to 5.7 min.", "r²SCAN+rVV10 relaxation in a fixed cell, 3 runs (cell with vacuum): from 42 s (48 atoms, 15 k-points, 5 steps) to 2.1 min (48 atoms, 12 k-points, 5 steps) on 16 vCPUs, summing to 3.9 min.", "r²SCAN+rVV10 single point, 6 runs: from 44 s (48 atoms, 35 k-points, cell with vacuum) to 3.6 min (12 atoms, 630 k-points) on 16 vCPUs, summing to 11 min.", "Together these used 5.6 vCPU-hours.", "These runs were for 3 cuts of its faces together."]}}